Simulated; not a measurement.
{"formula": "Zr3VCo8", "space_group": "R3m", "property": "relaxed structure and formation energy", "method": {"name": "r²SCAN", "program": "dft", "known_error": "On magnetic metals in our tests, it missed measured formation enthalpies by 0.08 eV per atom and volumes by 2% on average. Its competing phases and elements may have used any of our builds. Put on one zero, their energies agreed within 0.13 meV per atom in nine of ten, but about one magnetic run in fifty ended in another state."}, "notes": ["A learned potential took the relaxation's first steps, and DFT finished it. No distortion of lower symmetry was looked for, except any that an order of spins or orbitals brings, so the crystal may be unstable against one.", "The hull is built from a list of measured and predicted phases of these elements, in the same method. Most of those were relaxed by a learned potential and then loosely by DFT, which in a few left the potential's cell as it was.", "In our tests the cohesive energies of 22 transition metals missed by 0.4 eV per atom on average, and a compound carries its elements' errors in proportion.", "The states at the Fermi level are averaged over about 0.1 eV.", "A label such as Zr1 counts that element's sites, in the structure's order.", "The formation energy is relative to ω-Zr (lower in r²SCAN than its usual form), bcc V and ferromagnetic fcc Co (lower in r²SCAN than its usual form).", "Our list of phases has no other structure of this formula, so none was compared.", "r²SCAN puts the magnetic metals Cr, Fe and Co too low in energy beside many of their compounds, so one that has been made can seem unstable, most of all where that element is among its competing phases. In our tests, the formation energies of CoSb, Co₂P, Zr₂Co, HfCo₂, FeGe, FeSi and Cr₃Si lay about 0.1 to 0.2 eV per atom above measured ones, but those of Pt's alloys with Cr or Fe (CrPt₃, FePt, FePt₃ and Fe₃Pt) lay about as far below.", "r²SCAN can give a metal moments that are too large, or that the real one lacks, and can choose the wrong order."], "structure": {"cell": {"a": 4.848, "c": 23.82}, "sites": [["Zr", "3a", 0, 0, 0], ["Zr", "3a", 0, 0, 0.1283], ["Zr", "3a", 0, 0, 0.5111], ["V", "3a", 0, 0, 0.6312], ["Co", "3a", 0, 0, 0.3169], ["Co", "3a", 0, 0, 0.8175], ["Co", "9b", 0.1674, 0.8326, 0.4003], ["Co", "9b", 0.1673, 0.8327, 0.9008]], "relaxed_in": "r²SCAN", "before_relaxation": {"source": "a calculated one from the Alexandria database", "space_group": "R3m", "cell": {"a": 4.834, "c": 23.74}, "sites": [["Zr", "3a", 0, 0, 0], ["Zr", "3a", 0, 0, 0.1282], ["Zr", "3a", 0, 0, 0.5108], ["V", "3a", 0, 0, 0.6329], ["Co", "3a", 0, 0, 0.3165], ["Co", "3a", 0, 0, 0.8167], ["Co", "9b", 0.1674, 0.8326, 0.3986], ["Co", "9b", 0.1667, 0.8333, 0.9015]]}}, "values": {"formation_energy_eV_per_atom": -0.162, "energy_above_hull_meV_per_atom": 59, "cohesive_energy_eV_per_atom": 5.13, "band_gap_eV": 0.0, "states_at_fermi_level_per_eV_per_atom": 0.95, "unenhanced_sommerfeld_coefficient_mJ_per_K2_per_mol_of_atoms": 2.25, "density_g_per_cm3": 8.18, "volume_Å3_per_atom": 13.47, "magnetic_order": "ferromagnetic", "kind_of_order_is_decided_in_this_method": true, "net_moment_μB_per_formula_unit": 10.77, "dimensions_of_bonding": 3, "is_polar": true, "nearest_neighbours_Å": {"Co–Co": 2.41, "Zr–Co": 2.75, "V–Co": 2.81}, "neighbours": {"Zr1": "12 Co (3 at 2.75, 3 at 2.83 and 6 at 2.90 Å), 3 V at 2.92 Å and 1 Zr at 3.06 Å", "Zr2": "12 Co (6 at 2.83, 3 at 2.85 and 3 at 2.88 Å) and 4 Zr (3 at 3.04 and 1 at 3.06 Å)", "Zr3": "12 Co (6 at 2.77, 3 at 2.87 and 3 at 2.99 Å), 1 V at 2.86 Å and 3 Zr at 3.04 Å", "V": "12 Co (3 at 2.81, 3 at 2.84 and 6 at 2.86 Å) and 4 Zr (1 at 2.86 and 3 at 2.92 Å)", "Co1": "6 Co (3 at 2.41 and 3 at 2.43 Å), 3 Zr at 2.83 Å and 3 V at 2.84 Å [icosahedron]", "Co2": "6 Co (3 at 2.43 and 3 at 2.44 Å) and 6 Zr (3 at 2.85 and 3 at 2.87 Å) [icosahedron]", "Co3": "6 Co (2 at 2.41, 3 at 2.43 and 1 at 2.44 Å), 1 V at 2.81 Å and 5 Zr (2 at 2.83, 2 at 2.90 and 1 at 2.99 Å) [icosahedron]", "Co4": "6 Co (3 at 2.41 and 3 at 2.43 Å), 4 Zr (1 at 2.75, 2 at 2.77 and 1 at 2.88 Å) and 2 V at 2.86 Å [icosahedron]"}, "lowest_mixture_of_other_formulas": [{"formula": "Zr6Co23", "space_group": "Fm-3m", "share_of_atoms": 0.569, "formation_energy_eV_per_atom": -0.195, "structure_is_from": "the Materials Project"}, {"formula": "ZrCo", "space_group": "Pm-3m", "share_of_atoms": 0.265, "formation_energy_eV_per_atom": -0.318, "structure_is_from": "the Materials Project"}, {"formula": "VCo", "space_group": "Pm-3m", "share_of_atoms": 0.167, "formation_energy_eV_per_atom": -0.155, "structure_is_from": "the Materials Project"}], "energy_above_that_mixture_meV_per_atom": 59}, "run_times": {"relaxation_and_ground_state": ["The learned potential PET-OMat, first guess at the structure, which DFT may not use (12 atoms): 30 s on 4 vCPUs (AMD EPYC).", "r²SCAN single point, 2 runs (12 atoms, spin-polarised): 59 s (64 k-points) and 2.4 min (256 k-points, light settings) on 4 vCPUs (Intel Xeon).", "r²SCAN relaxation, 4 runs (spin-polarised): from 14 s (12 atoms, 256 k-points, 6 steps) to 2.0 min (24 atoms, 120 k-points, 9 steps) on 16 vCPUs (AMD EPYC), summing to 3.5 min.", "r²SCAN single point, 17 runs (12 atoms, 256 k-points, light settings): from 45 s to 2.3 min (spin-polarised) on 4 vCPUs (Intel Xeon), summing to 24 min.", "r²SCAN single point, 19 runs (spin-polarised): from 11 s to 1.7 min (both of those: 24 atoms, 128 k-points, light settings) on 16 vCPUs, summing to 8.1 min.", "r²SCAN single point with band energies (12 atoms, 500 k-points, bands at 154 k-points, spin-polarised): 97 s on 16 vCPUs (Intel Xeon).", "Together these used 5.4 vCPU-hours."]}}